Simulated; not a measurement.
{"formula": "Sc2CoGaC", "space_group": "P4/mmm", "property": "magnetic moments under pressure", "method": {"name": "r²SCAN, from cells of slightly less and more volume with the shape and atoms relaxed, at 0 K", "program": "dft", "known_error": "In our tests of r²SCAN on three strongly magnetic metals, the net moment's fall with pressure was within 12% of the measured one in two of them, but three times too small in YFe₂, and in 29 crystals whose d ln m/d ln V was 1 or more, another meta-GGA found no magnetic order in half, and typically differed by a factor of two in the rest."}, "notes": ["The remaining notes are on the crystal's structure and ground state.", "r²SCAN puts the magnetic metals Cr, Fe and Co too low in energy beside many of their compounds, so one that has been made can seem unstable, most of all where that element is among its competing phases.", "r²SCAN can give a metal moments that are too large, or that the real one lacks, and can choose the wrong order."], "structure": {"cell": {"a": 4.509, "c": 3.738}, "sites": [["Sc", "2e", 0, 0.5, 0.5], ["Co", "1a", 0, 0, 0], ["Ga", "1c", 0.5, 0.5, 0], ["C", "1b", 0, 0, 0.5]], "relaxed_in": "r²SCAN", "starting_structure": "a calculated one from the Alexandria database"}, "values": {"log_moment_slope_with_log_volume": 1.27, "hydrostatic_bulk_modulus_GPa": 119}, "ground_state": {"method": "r²SCAN", "program": "dft", "energy_above_hull_meV_per_atom": 55, "magnetic_order": "antiferromagnetic"}, "notes_on_the_results": {"notes": ["With 2% less and more volume (steps of 0.02 in ln V), and the shape and atoms relaxed, in the same magnetic order, the pressure changes by +2.48 and −2.28 GPa, which is a bulk modulus of 119 GPa. Each 1% of volume changes a by 0.37% and c by 0.26%.", "The integral of the spin density's size, which is 0.46 μB per atom, changes by −2.57% when squeezed and by +2.52% when stretched, so d ln m/d ln V is 1.27."]}, "run_times": {"this_property": ["r²SCAN relaxation in a fixed cell, 6 runs (10 atoms, 576 k-points, spin-polarised, 1 step): 15 to 31 s each on 16 vCPUs, summing to 2.0 min."]}}